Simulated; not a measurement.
{"formula": "LaScSn", "space_group": "P4/nmm", "property": "Mössbauer parameters", "of": {"nucleus": "119Sn"}, "method": {"name": "r²SCAN", "program": "dft", "known_error": "In our tests its isomer shifts missed 27 measured ones by 0.12 mm/s on average, and its splittings were typically a quarter off, and too large for tin(II)."}, "notes": ["The parameters are for atoms at rest. Velocities are for the γ ray of 23.87 keV. The splitting has the sign of eQVzz, for the excited level's tabulated quadrupole moment Q of −132 mb (Stone, IAEA, INDC(NDS)-0833, 2021).", "The hyperfine field rests on the calculated magnetic order, leaves out its orbital and dipolar parts, and isn't given as a value. At Sb in Pd₂MnSb it was 15% too large (Phys. Rev. C 13, OSTI 7362589).", "The isomer shift is against CaSnO₃ or SnO₂, from the density at the nucleus by a straight line that is fitted to the measured shifts of 27 sites. How well it ranks similar crystals hasn't been tested.", "Spin–orbit coupling is left out, which can move the gradients at and beside Sn. In our tests it moved some heavy elements' by next to nothing, and Bi's in Bi₂Se₃ by over half.", "The gradients are those of the magnetic state, whose order, uneven filling of the orbitals or slight distortion can give a site a gradient or an asymmetry that the structure's symmetry forbids.", "The remaining notes are on the crystal's structure and ground state.", "r²SCAN can give a metal moments that are too large, or that the real one lacks, and can choose the wrong order."], "structure": {"origin_choice": 2, "cell": {"a": 4.603, "c": 8.402}, "sites": [["La", "2c", 0.25, 0.25, 0.3529], ["Sc", "2a", 0.75, 0.25, 0], ["Sn", "2c", 0.25, 0.25, 0.7612]], "relaxed_in": "r²SCAN", "starting_structure": "a calculated one from the Open Quantum Materials Database"}, "values": {"sites": {"Sn": {"isomer_shift_mm_per_s": 1.76, "quadrupole_splitting_mm_per_s": -0.12, "Vzz_1e21_V_per_m2": 1.39, "asymmetry": 0, "Vzz_axis": "along c", "contact_hyperfine_field_T": null}}}, "ground_state": {"method": "r²SCAN", "program": "dft", "energy_above_hull_meV_per_atom": 0, "magnetic_order": "ferromagnetic"}, "notes_on_the_results": {"notes": ["At Sn the calculation gives a contact hyperfine field of −10.6 T, counted as positive along the crystal's net spin moment.", "By Löwdin's projections, Sn's valence shell holds 1.39 s and 3.42 p electrons, of which the p orbital along the axis of Vzz holds 1.16 electrons, and the two across it 1.13 each on average. These counts move charge from anions to cations, so they compare only between sites with like neighbours, and to about 0.03 electron. In our tests an imbalance of under 0.2 electron followed the gradient poorly. In a few test crystals an s electron was worth about +3.6 mm/s of shift, and a p electron −0.4."]}, "run_times": {"this_property": ["r²SCAN single point with electric field gradients, 2 runs (6 atoms, spin-polarised): 30 s (1,000 k-points) and 75 s (2,250 k-points) on 16 vCPUs (AMD EPYC).", "r²SCAN single point (6 atoms, 512 k-points, spin-polarised): 59 s on 4 vCPUs (AMD EPYC).", "Together these used 32 vCPU-minutes."]}}